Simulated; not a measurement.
{"film": "amorphous Ga–Zn oxide (Ga:Zn = 1:2)", "defect": "one added H", "method": "Plane-wave PAW DFT in VASP 6.6.1, with the potentials In_d, Ga_d_GW, Zn, O and H, at 450 eV, in a periodic amorphous cell of about 72 metal atoms, made self-consistent at the one k-point (¼, ¼, ¼). Each run begins with a rough one in PBEsol, which in a charged cell gives a BRMIX warning, as it starts from neutral atoms. Every run is a single point at a structure that r²SCAN relaxed in our DFT code, in a cell that a learned potential had quenched. A defect's structure is a minimum from a search about one site. It needn't be the lowest there, nor its charge the stable one. The cell has one defect for about 100 O, and a uniform background cancels any charge. Its O are matched to the perfect film's by the least movement, which also names any vacant site, and a distance from the defect is from the nearest of that site and its H. r²SCAN and LAK are meta-GGAs, and HSE06 is a screened hybrid. A shift is a core electron's binding energy, as XPS sees it, less its element's mean in the perfect cell. An initial-state shift has no hole, and is that of the depth of r²SCAN's 1s level, for the metals too. A shift with the hole comes from the cost in total energy of taking an electron from one atom's O 1s, In 3d, Ga 2p or Zn 2p shell and out of the cell, while the valence electrons relax, without spin, and the atoms and the other core electrons are held. That cost less the 1s level's depth is set against its mean over eight O, or two atoms of that metal, drawn at random from the perfect cell, and the difference is added to the initial-state shift. A defect's cell is aligned with the perfect one on the levels of the half of the atoms that lie furthest from the defect. The atoms described are any hydroxyl's O, the nearest metal to any H on metal and, where electrons are trapped, the nearby metal or pair of metals whose spheres gain most s electrons in r²SCAN. Beside an H, those must also match the metals that hold the electrons in our DFT code. If that leaves no O or no metal, the most changed one is added, which is that within 4 Å whose 1s level the defect moves most, up or down. In, Ga and Zn count as bonded to O within 2.65, 2.35 and 2.5 Å, and to H within 2.45, 2.2 and 2.25, and H to O within 1.3.", "film's_making": "The film is modelled by 7 cubic, periodic and stoichiometric cells of 156 atoms, with no surface and no hydrogen of their own. A learned potential cooled each from a melt, at 30 K/ps from 1,900 to 700 K, at no pressure. Most compositions were cooled more slowly, but those like this one then tend to crystallise. 1 more of this film's cells was dropped for beginning to crystallise. r²SCAN relaxed the cells to zero pressure, though a cube keeps a shear stress of about 1 GPa, and aged them: it put a vacancy (neutral, and +2) or a proton at each O, or a hydride beside each metal atom, relaxed, undid that and relaxed again, and kept any form that was over 0.04 eV lower with no O–O or metal–metal bond. A wider search can still find lower ones. A sputtered or ALD film isn't made so, and its structure may differ.", "known_errors": "An initial-state shift can have the wrong sign beside a defect: in our first 450 or so defects, r²SCAN's hole added 0.4 to 1.0 eV at a hydroxyl, and took 0.3 to 1.0 eV from a metal with trapped electrons, 0.2 ± 0.1 from a hydride's metal and 0.1 ± 0.2 from an O beside a vacancy. Beside a charged defect that was alone, with no free carriers, the shifts would be roughly 0.2 eV higher for each positive charge and lower for each negative one, which can be 100% of them, and that isn't added. The few drawn atoms leave the zero of the shifts with a hole unsure by about 0.04 eV, or 8% of a shift of 0.5 eV. In five defects' cells, a cutoff of 600 eV or four k-points moved r²SCAN's shifts by at most 0.01 eV, or 2% of their mean size. Between gases, such shifts were within about 5% of those of PySCF with all electrons, though each metal had only two or three gases. No larger cell was tried, and no second code has repeated a film.", "lab_check": "Against hydroxyls' measured O 1s shifts in eight crystalline hydroxides and oxyhydroxides, r²SCAN's were 14% (0.16 eV) off on average, mostly too small, which passes our bar of 25%. LAK's and HSE06's were 12% off. In amorphous InGaZnO₄, ZnGa₂O₄ and ZnAl₂O₄, seven separations of O 1s from a metal's line, less the same in that metal's own oxide, were 92% (0.23 eV) off in r²SCAN, which misses that bar, though the sources themselves scatter by 0.1 to 0.3 eV. The shifts of metal–metal bonds in GaSe and InSe had the right sign and were 33% too small, but are too few for a test. No shift at a vacancy or a hydride was checked.", "series": "XPS shifts: added H atoms in amorphous Ga–Zn oxide (Ga:Zn = 1:2)", "cell": {"name": "cell 3, site 96", "atoms_with_no_defect": "Ga24 Zn48 O84", "side_Å": 12.61, "film's_density_g/cm³": 5.14}, "charge": "−1", "hydrogen_is": "a hydroxyl", "atoms_within_4_Å_of_the_defect_or_described_below,_by_their_numbers_in_this_cell,_xyz_in_Å": "H 156: 0.00 0.00 0.00; O 127: 0.20 -0.12 -0.94; O 116: -2.09 -0.52 0.83; Zn 37: -1.71 -1.25 -0.93; Zn 42: 2.24 -0.36 -0.69; Zn 60: -1.70 1.15 1.55; O 152: 2.15 1.57 -0.22; Zn 46: 0.77 1.88 -1.77; O 139: -0.03 1.73 2.20; O 154: 2.48 -1.51 0.86; Ga 18: 1.66 1.98 1.57; O 96: -2.55 0.07 -2.17; O 106: -2.21 2.75 0.32; Zn 56: -2.50 1.96 -1.57; O 81: -0.87 2.97 -1.98; O 133: 1.16 1.00 -3.47; O 144: 2.63 0.89 2.64; Zn 27: 0.26 -0.71 -3.80; Ga 13: 2.73 -1.02 2.60; Zn 33: -1.14 -3.08 -2.49", "about_this_form": ["A wider search in r²SCAN has since found a lower form at this site and charge.", "Its H is bonded as at charge +1, and metals nearby trap the two further electrons. Except in Ga-rich films with no In, such forms nearly always lie over their site's form at +1 in HSE06, even with the Fermi level at the conduction edge.", "The film doesn't go back once this defect is undone, so its changes include a lasting rearrangement."], "atoms": [{"line": "O 1s of atom 127", "is": "a hydroxyl's O", "neighbours_(and_how_many_O_each_metal_has)": "Zn at 2.08 Å (4 O), Zn at 2.21 Å (3 O), Zn at 2.24 Å (5 O); H at 0.969 Å", "from_the_defect_Å": 0.97, "in_the_perfect_film": "Zn at 1.92 Å (4 O), Zn at 1.93 Å (4 O), Zn at 1.96 Å (4 O), Zn at 2.16 Å (5 O)", "moved_from_there_Å": 3.99, "initial-state_shift_in_r²SCAN_eV": 0.21, "of_which_the_change_from_the_perfect_film_eV": 0.81, "shift_with_the_hole_eV": {"r²SCAN": 0.62, "LAK": 0.75, "HSE06": 0.62}}, {"line": "Zn 2p of atom 33", "is": "a metal with a share of the trapped electrons", "neighbours": "O at 1.93, 2.04 and 2.05 Å; nearest metal Zn at 2.48 Å", "from_the_defect_Å": 4.13, "in_the_perfect_film": "O at 1.92, 1.93, 1.97 and 2.03 Å; nearest metal Zn at 2.91 Å", "moved_from_there_Å": 0.26, "s_electrons_gained_in_r²SCAN": 0.07, "initial-state_shift_in_r²SCAN_eV": 0.25, "of_which_the_change_from_the_perfect_film_eV": 0.8, "shift_with_the_hole_eV": {"r²SCAN": -0.45, "LAK": -0.48, "HSE06": -0.53}}, {"line": "Zn 2p of atom 37", "is": "a metal with a share of the trapped electrons", "neighbours": "O at 1.94, 2.00 and 2.21 Å; nearest metal Zn at 2.48 Å", "from_the_defect_Å": 2.31, "in_the_perfect_film": "O at 1.87, 1.92, 1.95 and 2.09 Å; nearest metal Zn at 2.95 Å", "moved_from_there_Å": 1.23, "s_electrons_gained_in_r²SCAN": 0.06, "initial-state_shift_in_r²SCAN_eV": 0.34, "of_which_the_change_from_the_perfect_film_eV": 0.86, "shift_with_the_hole_eV": {"r²SCAN": -0.32, "LAK": -0.34, "HSE06": -0.39}}], "other_atoms_within_4_Å": {"columns": "the atom (and its neighbours), its distance from the defect in Å, its initial-state shift in r²SCAN, and the change in that from the perfect film, in eV", "rows": ["O 116 (Zn3) 2.31 -0.57 -0.08", "Zn 42 (4 O) 2.37 0.18 0.34", "Zn 60 (4 O) 2.57 0.13 0.11", "O 152 (Ga2Zn2, was GaZn2) 2.67 0.09 0.49", "Zn 46 (5 O, was 4 O) 2.69 -0.07 0.35", "O 139 (GaZn2) 2.80 -0.16 0.25", "O 154 (GaZn2) 3.02 -0.11 0.18", "Ga 18 (4 O) 3.02 -0.11 0.21", "O 96 (GaZn3) 3.35 -0.33 -0.31", "O 106 (GaZn3) 3.54 0.41 0.13", "Zn 56 (4 O) 3.54 -0.18 -0.05", "O 81 (GaZn3) 3.68 0.11 0.07", "O 133 (GaZn3) 3.79 -0.16 0.21", "O 144 (Ga2Zn) 3.83 -0.19 0.01", "Zn 27 (4 O, was 5 O) 3.87 0.33 0.29", "Ga 13 (4 O) 3.90 0.18 0.14"]}, "initial-state_shifts_in_r²SCAN_of_the_cell's_83_O_other_than_a_hydroxyl's": {"mean_change_from_the_perfect_film_of_the_9_within_4_Å_eV": 0.11, "greatest_eV": {"here": 0.95, "at_the_same_sites_in_the_perfect_film": 0.91}, "number_over_+0.8_eV": {"here": 4, "at_the_same_sites_in_the_perfect_film": 3}}, "rough_addition_to_the_shifts_beside_the_defect_if_it_were_alone,_with_no_background_or_free_carriers,_as_a_point_charge_in_the_film's_calculated_static_permittivity_eV": -0.26, "mean_seconds_for_one_hole_on_16_vCPUs,_with_the_last_two_starting_from_r²SCAN's_orbitals": {"the start in PBEsol": 202, "r²SCAN": 264, "LAK": 286, "HSE06": 2352}, "run_times": ["r²SCAN ground state, with core levels and field gradients, in VASP, 2 runs (156 to 157 atoms): 485 to 523 s each on 16 vCPUs (AMD EPYC).", "single points with a core hole in r²SCAN, then LAK, then HSE06, in VASP, 3 runs (157 atoms): 2,177 to 4,094 s each on 16 vCPUs (AMD EPYC, Intel Xeon).", "LAK ground state, with core levels and field gradients, in VASP (157 atoms): 667 s on 16 vCPUs (AMD EPYC).", "HSE06 ground state, with core levels and field gradients, in VASP (157 atoms): 2,442 s on 16 vCPUs (Intel Xeon)."]}